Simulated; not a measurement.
{"formula": "MoRhPt", "space_group": "I4mm", "property": "orbital make-up of the electronic states", "method": {"name": "r²SCAN, with Löwdin's projections of the states", "program": "our DFT code", "known_error": "In our tests on 61 crystals, our DFT code and VASP agreed within 0.05 eV on a centre and 1 point on a share nine times in ten, but another choice of orbitals often changes a share by 10 to 60% of itself, and typically moves a centre by 0.1 eV, or by 0.3 for an early metal's d and 0.7 for a metal's p."}, "notes": ["Our DFT code projects the states on free atoms' orbitals, made orthogonal by Löwdin's method, and our own script averages over energy, so counts and shares are approximate.", "A shell's centre is the mean energy of the middle 80% of its filled states, over all its element's atoms, and its marks are the means around their 10% and 90% points. Its count includes its share of the bonds, so a formally empty shell has one too.", "Energies are from the Fermi level, and states are counted down to −12 eV, or −17 for Mo 4d. A shell may have gaps between its marks, so its centre is a mean and needn't be a level. Weight in a distant band can pull a mark far out, and the centre too.", "Densities of states are of both spins, and are converged to about 5%, except beside narrow peaks and in dips. Those at the Fermi level are averaged over about 0.1 eV, so beside a steep edge they take in its tail.", "The rest of the states lies in shells that aren't named, such as most elements' outer s, or in no orbital, as between the atoms. Most metals' empty p shells aren't projected on, so their neighbours' counts and shares take in part of that weight.", "These states are calculated without spin–orbit coupling, which would split Pt 5d."], "caution": "The crystal's structure or ground state is in some doubt; see the notes after the results.", "structure": {"cell": {"a": 2.743, "c": 11.748}, "sites": [["Mo", "2a", 0, 0, 0], ["Rh", "2a", 0, 0, 0.3446], ["Pt", "2a", 0, 0, 0.6674]], "relaxed_in": "r²SCAN", "starting_structure": "a calculated one from the Alexandria database"}, "values": {"filled_shells": {"Mo 4d": {"electrons_per_atom": 5.1, "centre_eV": -3.05, "lower_mark_eV": -5.8, "upper_mark_eV": -0.6}, "Rh 4d": {"electrons_per_atom": 8.2, "centre_eV": -2.91, "lower_mark_eV": -5.3, "upper_mark_eV": -0.8}, "Pt 5d": {"electrons_per_atom": 8.8, "centre_eV": -3.97, "lower_mark_eV": -6.1, "upper_mark_eV": -1.4}}, "states_at_the_fermi_level_per_eV_per_atom": 0.71, "mean_states_per_eV_per_atom_in_ranges_from_the_fermi_level": {"−1.5 to 0 eV": 0.98, "−0.3 to 0 eV": 0.79, "0 to 0.3 eV": 0.73, "0 to 1.5 eV": 0.75}, "shares_at_the_fermi_level_percent": {"Mo 4d": 40, "Rh 4d": 33, "Pt 5d": 18, "the rest": 9}, "states_at_the_fermi_level_per_eV_per_atom_of_its_element": {"Mo 4d": 0.85, "Rh 4d": 0.69, "Pt 5d": 0.39}}, "ground_state": {"method": "r²SCAN", "program": "our DFT code", "energy_above_hull_meV_per_atom": 44, "magnetic_order": "none"}, "notes_on_the_results": {"notes": ["Within 1.5 eV of the Fermi level the density of states, per eV and atom and averaged over about 0.1 eV, is highest (1.41) at −1.30 eV. Within 1.5 eV of the Fermi level it is lowest (0.67) at +0.40 eV.", "The remaining notes are on the crystal's structure and ground state.", "Another structure of this formula, one from Alexandria in space group Imm2, lies 43 meV per atom below the crystal."]}, "run_times": {"this_property": ["Our DFT code, r²SCAN single point with density of states (3 atoms, 13×13×13 k-mesh, 24×24×24 k-mesh for the density of states): 28 s on 4 vCPUs (AMD EPYC)."]}}